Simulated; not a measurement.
{"formula": "BiSe2", "space_group": "C2/m", "property": "refractive index and optical absorption", "method": {"name": "r²SCAN with spin–orbit coupling, by independent particles, with the shift that would give HSE06's gap without the coupling, and without excitons, local fields or phonons", "program": "dft", "known_error": "In our tests it missed 15 measured gaps of compounds of Tl, Pb or Bi by 0.4 eV on average, mostly too low, and eight refractive indices were 4% too high."}, "notes": ["Each transition is smeared by 0.1 eV, which limits how well an onset is placed.", "Local fields would lower the index and the absorption most for light polarised perpendicular to its layers. In our tests on four layered semiconductors, that index less the one within the layers was 0.2 to 0.6 too high, so a large birefringence may be half the real one, and a small one many times too small or of the wrong sign.", "The remaining notes are on the crystal's structure and ground state.", "A crystal with this formula and space group has been made, but this one began from another, predicted structure, and needn't have the same arrangement of atoms.", "The ground state's two gaps alone don't show whether spin–orbit coupling has inverted the bands.", "Without spin–orbit coupling, the gap in r²SCAN+rVV10 of a compound of Pb, Bi or Po can be far wider than the real one, as it is in PbTe and Bi₂Te₃.", "With spin–orbit coupling a gap in r²SCAN+rVV10 is usually too narrow, unless the bands are inverted, so it needn't be nearer the real one than the gap without."], "caution": "The crystal's structure or ground state is in some doubt; see the notes after the results.", "values": {"refractive_index_at_long_wavelengths": 4.24, "electronic_permittivity": 18.0, "refractive_index_at_589_nm": 4.56, "refractive_index_at_589_nm_by_polarisation": {"along b": 4.5, "at 62° from a": 4.37, "at 24° from c": 4.82}, "birefringence_at_long_wavelengths": 0.635, "birefringence_at_589_nm": 0.455, "abbe_number": null, "onset_of_direct_absorption_at_1_per_μm_eV": 0.74, "onset_above_band_gap_eV": 0.33, "onset_of_direct_absorption_at_10_per_μm_eV": 1.04, "direct_absorption_at_589_nm_per_μm": 39, "efficiency_of_an_ideal_solar_cell_0.5_μm_thick_by_direct_absorption_percent": 8.9}, "structure": {"cell": {"a": 10.944, "b": 4.174, "c": 9.276, "beta": 127.7}, "sites": [["Bi", "4i", 0.0419, 0, 0.3251], ["Se", "4i", 0.3126, 0, 0.3795], ["Se", "4i", 0.4181, 0, 0.0426]], "relaxed_in": "r²SCAN+rVV10", "starting_structure": "a calculated one from the Alexandria database"}, "ground_state": {"method": "r²SCAN+rVV10", "program": "dft", "energy_above_hull_meV_per_atom": 41, "magnetic_order": "none"}, "notes_on_the_results": {"notes": ["Every transition is moved up by 0.27 eV, which without the coupling would make the least direct gap 0.82 eV, as in HSE06. The coupling narrows r²SCAN's least direct gap by 0.09 eV, to 0.45 eV, which the shift makes 0.72 eV. It narrows r²SCAN's band gap by 0.38 eV, and the same change turns the 0.79 eV in HSE06 into 0.42 eV.", "Some polarisation reaches 1 per μm at 0.72 eV, and at 0.84 eV all of them do, a spread of 0.11 eV. The first polarisation lies along b and the last at 16° from a, 90° apart.", "Up to 8 eV, the mean ε₂, smoothed, has a peak of 18 at 2.6 eV.", "Light of 589 nm lies above the direct gap, so the index there is the real part of a complex one, which we haven't tested and which can change fast with the wavelength. The mean index doesn't rise from 656 nm to 486, where it is 4.54 and 4.03, so it has no Abbe number.", "Sunlight (AM1.5G) offers 66.8 mA/cm² above the band gap of 0.42 eV, of which a film 500 nm thick on a mirror, with no reflection at its front, absorbs 58.1 by direct transitions. With only the radiative loss of a perfect absorber with that gap, a film's efficiency would be 8.9%.", "Without the coupling, by the same functional and shift, absorption would reach 1 per μm at 0.87 eV, which is 0.08 eV above its band gap of 0.79 eV; the spread between polarisations would be 0.41 eV; at 589 nm the absorption would be 20 per μm and the index 4.55; a film's efficiency would be 24.2%.", "The remaining notes are on the crystal's structure and ground state.", "Another structure of this formula, one from the Materials Project in space group C2/m too but with its atoms arranged differently, lies 26 meV per atom below the crystal."]}, "run_times": {"this_property": ["r²SCAN single point, 2 runs (6 atoms): 7 s (72 k-points) and 15 s (240 k-points) on 4 vCPUs (AMD EPYC).", "r²SCAN single point with band energies (6 atoms, 160 k-points, bands at 226 k-points): 12 s on 16 vCPUs (AMD EPYC).", "r²SCAN single point with band energies, 2 runs (6 atoms, 160 k-points): 14 s (bands at 60 k-points) and 18 s (bands at 101 k-points) on 4 vCPUs (AMD EPYC).", "HSE06 single point with band energies (6 atoms, 108 k-points, bands at 12 k-points): 31 s on 16 vCPUs (AMD EPYC).", "r²SCAN+SOC single point with band energies (6 atoms, 108 k-points, with a search for the band edges over many further k-points): 15 s on 16 vCPUs (AMD EPYC).", "r²SCAN+SOC ground state and band symmetries (6 atoms, 6×6×6 k-mesh): 48 s on 16 vCPUs (AMD EPYC).", "r²SCAN+SOC single point with independent-particle optics (6 atoms, 375 k-points, 3,000-point k-mesh for the optics, 62 empty bands): 29 min on 16 vCPUs (AMD EPYC).", "r²SCAN single point with independent-particle optics (6 atoms, 375 k-points, 3,000-point k-mesh for the optics, 31 empty bands): 1.8 min on 16 vCPUs (AMD EPYC).", "r²SCAN single point with independent-particle optics (6 atoms, 200 k-points, 31 empty bands): 6.4 min on 4 vCPUs (AMD EPYC).", "Together these used 9.1 vCPU-hours."]}}